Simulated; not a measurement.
{"formula": "Ba2Pd6ZnP", "space_group": "R-3m", "property": "electric field gradients and quadrupole couplings", "method": {"name": "r²SCAN", "program": "dft", "known_error": "In our tests on 74 crystals, 83 quadrupole couplings of various elements lay typically 10% from the measured ones, and within 25% four times in five, though small ones can be far off."}, "notes": ["The gradients are for atoms at rest. Vzz is the tensor's principal value of largest size. A coupling is the size of eQVzz/h, for the isotope's tabulated quadrupole moment Q (Stone, IAEA, INDC(NDS)-0833, 2021)."], "caution": "Some of these results are doubtful; see the notes after them.", "structure": {"cell": {"a": 6.45, "c": 17.607}, "sites": [["Ba", "6c", 0, 0, 0.2832], ["Pd", "18h", 0.1407, 0.8593, 0.1147], ["Zn", "3a", 0, 0, 0], ["P", "3b", 0, 0, 0.5]], "relaxed_in": "r²SCAN", "starting_structure": "a calculated one from the Alexandria database"}, "values": {"sites": {"Ba": {"Vzz_1e21_V_per_m2": -3.6, "asymmetry": 0.0, "isotope": "137Ba", "quadrupole_coupling_size_MHz": 20.6, "highest_NQR_line_MHz": 10.3}, "Pd": {"Vzz_1e21_V_per_m2": null}, "Zn": {"Vzz_1e21_V_per_m2": -12.7, "asymmetry": 0.0, "Vzz_axis": "along c", "isotope": "67Zn", "quadrupole_coupling_size_MHz": 37.4, "highest_NQR_line_MHz": 11.2}, "P": {"Vzz_1e21_V_per_m2": 3.52, "asymmetry": 0.0}}}, "ground_state": {"method": "r²SCAN", "program": "dft", "energy_above_hull_meV_per_atom": 57, "magnetic_order": "none"}, "notes_on_the_results": {"notes": ["In 10²¹ V/m², Vzz comes out as −10.8 (asymmetry 0.72) at Pd. That isn't given as a value, since it's what is left of large parts that cancel, on which our codes have disagreed.", "At Ba and P, a coarser mesh of k-points may change the gradient by up to a quarter, or by 0.04 × 10²¹ V/m² where it is small.", "The remaining notes are on the crystal's structure and ground state.", "The crystal's relaxation began in space group C2/m with 10 atoms in the primitive cell, and ended within 0.03 Å of the higher symmetry of space group R-3m."]}, "run_times": {"this_property": ["r²SCAN single point with electric field gradients, 2 runs (10 atoms): 23 s (900 k-points) and 61 s (2,000 k-points) on 16 vCPUs (AMD EPYC)."]}}